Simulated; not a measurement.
{"step": "Ti(CH3)2(Cp)* → Ti(CH3)(Cp)* + CH3*", "abbreviations": {"Cp": "cyclopentadienyl, C5H5"}, "face": "Ti₅Si₃(0001)", "about": "Part of a network of reactions for the thermal atomic layer deposition of Ti5Si3 on itself. The slab was cut from the crystal at rev-vdW-DF2's lattice (a = 7.444, c = 5.105 Å), and is 7.7 Å thick, with its lowest 53% of atoms held and Si and Ti outermost. In rev-vdW-DF2 it had the lowest surface energy of 13 endings of 3 low-index faces that aren't polar, each in its smallest cell, at chemical potentials midway between those of the film's equilibria with its two neighbouring solids. It's a magnet in rev-vdW-DF2, with up to 0.3 μB on an atom, and the learned potentials that proposed its structures take no spin. In rev-vdW-DF2's tests of this slab with Cl, CO and an adatom, a finer k-mesh than the energies' moved an energy of adsorption by up to 0.005 eV (0.2%), and more held layers by 0.08 eV (3.8%), where the percentages are of those energies' mean size. The moments lie in the slab's held underside, and the calculated crystal has none. They vary by a few μB a cell with the method and the k-mesh, at little cost in energy. r²SCAN+rVV10 would make the clean slab a stronger magnet, and 10 meV an atom lower than without spin, but that state isn't used.", "method": "Plane-wave PAW DFT in our DFT code. rev-vdW-DF2 made the structures and vibrations, from starts that learned potentials proposed, and r²SCAN+rVV10, optB88-vdW and RPBE are single points on those structures. optB88-vdW is close kin to rev-vdW-DF2, so their agreement shows little, and RPBE has no dispersion, so it binds large fragments too weakly. A star marks what is adsorbed. Each fragment is alone in its cell on a clean face, where a film that grows is crowded and rough. Energies are electronic, with no zero-point energy unless they say so. The slab is Ti54Si36, with its lowest 48 atoms held, in a cell of 1.44 nm² by 25 Å, with a dipole correction. Its k-mesh is 2×2 shifted for structures and 3×3 shifted for energies, which are extrapolated from a Gaussian smearing of 0.2 eV. Each energy had a search for lower electronic states. rev-vdW-DF2's also tested for a magnet, and the other methods have spin only where it found one. Wavenumbers are with the slab held still, so by the reduced mass the stretch of a bond to one of its atoms is too low, by up to about half where that atom is much the lighter. Reactants and products are each at their lowest found, and apart, from runs that aren't among those timed here. Atoms count as bonded within 1.22 times the sum of their covalent radii plus 0.1 Å, and hollows of different stacking aren't told apart.", "search": "The learned potential PET-MAD began 18 scans and 40 guesses with the bonds half made, and refined the lowest, which it also tried at 24 other places. Another learned potential climbed from 32 copies of the lowest tops. A second search began from a low pose of Ti(CH3)2(Cp)* that DFT had relaxed. DFT tried 5 of the lowest paths, and a lower one may exist. Moves between sites and conformers are taken to be faster than the step. One calculator jumped between all these structures, which is the likely cause of any warning on its trajectory's energy.", "known_errors": ["Against 15 barriers of small molecules on Ru, Rh, Ir and NiAl, derived from measurements (three are those of functionals that match molecular beams, one of them RPBE), the mean absolute error was 0.41 eV (46% of the mean size) in rev-vdW-DF2, 0.50 (55%) in r²SCAN+rVV10, 0.35 (39%) in optB88-vdW and 0.16 (18%) in RPBE. On average rev-vdW-DF2 put the 7 from the gas 0.56 eV (77%) too low, the 5 splittings on the surface 0.29 eV (31%) too low and the 3 recombinations 0.28 eV (22%) too high. In rev-vdW-DF2, 29 differences between them of over 0.2 eV (0.87 on average) were 58% off, and 86% had the right sign. So rev-vdW-DF2 missed our pass mark (0.2 eV and 25%, with differences under 50% off and 85% right in sign). RPBE met it. Trends between faces are barely tested. No measured case had a halogen, a precursor or a large ligand, or was on Mo or a silicide.", "In all 26 whole reactions that were checked against tabulated enthalpies (of metal halides, carbonyls and RuO₄), all four methods put the way from the gaseous precursor to the film too far uphill, by a mean 1.6 to 1.9 eV a molecule (47% to 57% of the mean size). Their spread doesn't show this error, and how it's shared among the steps is unknown.", "A random 162 steps were searched again on PET-MAD alone, about three times as hard and from another seed. In rev-vdW-DF2 its top was over 0.1 eV lower (about 14% of a typical barrier) in 24, and that much higher in 11. Only 10 of the lower ones were converged saddles that lead to the products, and those were at most 0.5 eV lower.", "As a test of the program alone, VASP made r²SCAN+rVV10 single points on the same structures for 1099 steps of smaller fragments without spin. Its barriers differed from our DFT code's by a mean 0.004 eV (0.6% of their mean size), and by at most 0.03."], "outcome": "The top is a saddle that was converged on DFT's forces, with a negative curvature along its mode. DFT relaxations from its two sides gave the structures before and after it. Those could stop at 0.05 eV/Å, so either may be a shelf and no true minimum.", "top_above_the_reactants_eV": {"rev-vdW-DF2": 0.41, "r²SCAN+rVV10": 0.49, "optB88-vdW": 0.44, "RPBE": 0.49, "range": "0.08 eV, 17% of their mean size (0.08 eV without RPBE)"}, "reaction_energy_eV": {"rev-vdW-DF2": -0.91, "r²SCAN+rVV10": -0.93, "optB88-vdW": -0.85, "RPBE": -0.77, "range": "0.16 eV, 18% of their mean size (0.08 eV without RPBE)", "signs": "agree"}, "rates": {"about": "By transition-state theory, at kT/h over the highest in free energy of the top and the two sides, with no tunnelling, diffusion or count of equivalent paths. Where two fragments meet, a constant is per site, and is to be multiplied by both coverages. The adsorbate's atoms vibrate harmonically on a rigid slab, with imaginary modes and those under 50 cm⁻¹ raised to that, which understates the entropy of what is loosely bound.", "°C": [200, 300, 400], "forward": {"rev-vdW-DF2_zero_point_change_to_the_top_eV": 0.0, "rev-vdW-DF2_prefactor_over_the_top_at_300_°C_per_s": "2.1e+12", "log10_rate_constant_per_s": {"rev-vdW-DF2": [7.9, 8.6, 9.2], "r²SCAN+rVV10": [7.1, 8.0, 8.6], "optB88-vdW": [7.6, 8.4, 9.0], "RPBE": [7.0, 7.9, 8.6], "range": [0.9, 0.7, 0.6], "range_without_RPBE": [0.8, 0.6, 0.6]}}, "backward": {"rev-vdW-DF2_zero_point_change_to_the_top_eV": -0.02, "rev-vdW-DF2_prefactor_over_the_top_at_300_°C_per_s": "1.3e+13", "log10_rate_constant_per_s": {"rev-vdW-DF2": [-0.8, 1.7, 3.4], "r²SCAN+rVV10": [-1.8, 0.8, 2.7], "optB88-vdW": [-0.5, 1.9, 3.6], "RPBE": [-0.1, 2.2, 3.9], "range": [1.7, 1.4, 1.2], "range_without_RPBE": [1.3, 1.1, 0.9]}}}, "in_rev-vdW-DF2": {"apart": {"Ti(CH3)2(Cp)*": "Ti to 3 Si and 4 Ti; C to 1 Ti (×4); H to 1 Ti; C to 3 Ti", "Ti(CH3)(Cp)*": "Ti to 3 Si and 3 Ti; C to 1 Ti (×3); C to 3 Ti", "CH3*": "C to 3 Ti"}, "along_the_path": {"before": {"eV_against_the_top_on_the_structures_mesh": 0.0, "parting_Ti1–C6_Å": 2.62, "bonded": "Ti to 3 Si and 3 Ti; C to 1 Ti (×3); C to 1 Si and 1 Ti; C to 3 Ti"}, "top": {"eV_against_the_top_on_the_structures_mesh": 0.0, "parting_Ti1–C6_Å": 2.78, "bonded": "Ti to 3 Si and 3 Ti; C to 1 Ti (×3); C to 1 Si and 1 Ti; C to 3 Ti"}, "after": {"eV_against_the_top_on_the_structures_mesh": -0.18, "parting_Ti1–C6_Å": 3.53, "bonded": "Ti to 3 Si and 3 Ti; C to 1 Ti (×3); C to 1 Si and 2 Ti; H to 1 Ti; C to 3 Ti"}}, "at_the_top": {"bonds_to_the_slab_Å": {"Ti1–Si(s)": [2.49, 2.73, 2.96], "Ti1–Ti(s)": [2.68, 2.94, 2.98], "C2–Ti(s)": [2.24], "C6–Si(s)": [2.05], "C6–Ti(s)": [2.58], "C14–Ti(s)": [2.25], "C16–Ti(s)": [2.34, 2.44, 2.51], "C18–Ti(s)": [2.23]}, "own_bonds_Å": {"Ti1–C2": 2.34, "Ti1–C10": 2.28, "C10–C12": 1.42, "C12–C14": 1.39, "C14–C16": 1.49, "Ti1–C18": 2.5, "C10–C18": 1.47, "C16–C18": 1.55}, "bader_charge_e": -1.27, "bader_charges_e": {"Ti1": 1.28, "C2": -0.53, "C6": -0.67, "C10": -0.24, "C12": -0.01, "C14": -0.24, "C16": -0.46, "C18": -0.37}, "work_function_eV": {"clean": 4.54, "with_it": 3.84}, "d_band_centre_of_the_bonded_atoms_when_clean_eV": 0.99, "moment_of_the_cell_μB": {"clean": 2.07, "with_it": 2.79}, "largest_move_of_a_slab_atom_Å": 0.32, "wavenumbers_cm-1": "63i 110 128 154 179 185 192 220 238 249 251 270 292 320 328 378 387 490 525 541 554 600 634 645 702 721 756 797 859 883 907 984 1016 1042 1052 1087 1177 1206 1260 1272 1296 1319 1349 1368 1408 1421 2596 2696 2718 2724 2871 2897 2983 2992 3003 3016 3102", "structure_Å": "Ti1 0.00 0.00 1.34; C2 0.76 -2.01 2.25; H3 -0.02 -2.62 2.74; H4 1.13 -1.27 2.99; H5 1.65 -2.68 2.12; C6 1.05 2.53 1.80; H7 0.76 3.50 2.25; H8 2.17 2.49 1.91; H9 0.67 1.81 2.57; C10 -1.64 -0.15 2.92; H11 -1.04 0.12 3.79; C12 -2.45 -1.32 2.92; H13 -2.24 -2.23 3.48; C14 -3.59 -1.14 2.13; H15 -4.49 -1.77 2.22; C16 -3.61 0.23 1.53; H17 -4.49 0.85 1.86; C18 -2.26 0.83 2.02; H19 -2.28 1.89 2.31; Ti(s) 0.49 0.21 -1.28; Ti(s) 0.93 -2.54 0.08; Ti(s) -2.27 1.06 -0.20; Si(s) 2.59 -0.62 0.04; Si(s) -1.31 -1.32 -0.32; Si(s) 0.06 2.38 0.02; Ti(s) 2.62 2.03 -0.18; Ti(s) -3.83 -1.61 -0.06; Ti(s) -5.29 1.05 -0.14"}}, "doubts": ["Some of these results are doubtful; see the notes after them."], "notes_on_the_results": {"doubts": ["Ti(CH3)2(Cp)* has no spin in r²SCAN+rVV10, which would make the slab a stronger magnet. Its energy includes rev-vdW-DF2's change with spin less the clean slab's, of -0.02 eV.", "Ti(CH3)2(Cp)* had the program's warning on its electronic state: unconfirmed state.", "Ti(CH3)(Cp)* has no spin in r²SCAN+rVV10, which would make the slab a stronger magnet. Its energy includes rev-vdW-DF2's change with spin less the clean slab's, of -0.03 eV.", "Ti(CH3)(Cp)* had the program's warning on its electronic state: unconfirmed state.", "CH3* has no spin in r²SCAN+rVV10, which would make the slab a stronger magnet. Its energy includes rev-vdW-DF2's change with spin less the clean slab's, of -0.03 eV.", "CH3* had the program's warning on its electronic state: unconfirmed state.", "The top has no spin in r²SCAN+rVV10, which would make the slab a stronger magnet. Its energy includes rev-vdW-DF2's change with spin less the clean slab's, of -0.02 eV.", "The top had the program's warning on its electronic state: unconfirmed state."]}, "run_times": ["a search for a fragment's poses with the learned potential PET-MAD (109 atoms): 1,041 s on 16 vCPUs (Intel Xeon).", "a search for a step's saddles with the learned potential PET-MAD, 2 runs (109 atoms): 2,003 to 2,129 s each on 16 vCPUs (Intel Xeon).", "rev-vdW-DF2 search for a saddle and its ends in our DFT code, with the learned potential PET-MAD choosing the steps, 2 runs (109 atoms): 7,096 to 8,622 s each on 16 vCPUs (Intel Xeon).", "rev-vdW-DF2 relaxation of a slab in our DFT code (90 atoms): 360 s on 16 vCPUs (AMD EPYC).", "rev-vdW-DF2 single point on a slab in our DFT code, with a search for lower electronic states, 4 runs (90 to 109 atoms): 38 to 9,352 s each on 16 vCPUs (AMD EPYC, Intel Xeon).", "r²SCAN+rVV10 single point on a slab in our DFT code, with a search for lower electronic states, 2 runs (90 to 109 atoms): 168 to 334 s each on 16 vCPUs (AMD EPYC, Intel Xeon).", "optB88-vdW single point on a slab in our DFT code, with a search for lower electronic states (90 atoms): 889 s on 16 vCPUs (AMD EPYC).", "RPBE single point on a slab in our DFT code, with a search for lower electronic states (90 atoms): 1,175 s on 16 vCPUs (AMD EPYC).", "searches for saddles and their ends with a learned potential, and not DFT (109 atoms): 41 s on one shared H100.", "rev-vdW-DF2 single point on a slab in our DFT code, with a search for lower electronic states (109 atoms): 1,626 s on 32 vCPUs (Intel Xeon).", "optB88-vdW single point on a slab in our DFT code, with a search for lower electronic states (109 atoms): 434 s on 32 vCPUs (AMD EPYC).", "RPBE single point on a slab in our DFT code, with a search for lower electronic states (109 atoms): 468 s on 32 vCPUs (AMD EPYC).", "rev-vdW-DF2 force constants of an adsorbate by finite differences in our DFT code, 4 runs (109 atoms): 1,136 to 1,825 s each on 16 vCPUs (AMD EPYC, Intel Xeon)."]}